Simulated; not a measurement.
{"fragment": "SiH3", "formula": "SiH3", "covered_by": "CO*, 4 in the cell, or 3.4 a nm²", "face": "CoSi(100)", "about": "Part of a network of reactions for the thermal atomic layer deposition of CoSi on itself. The slab was cut from the crystal at rev-vdW-DF2's lattice (a = 4.419 Å), and is 7.5 Å thick, with its lowest 50% of atoms held and Co and Si outermost. In rev-vdW-DF2 it had the lowest surface energy, by only 1 to 3%, of 29 endings of 6 low-index faces that aren't polar, each in its smallest cell, at chemical potentials midway between those of the film's equilibria with its two neighbouring solids. In rev-vdW-DF2's tests of this slab with Cl, CO and an adatom, a finer k-mesh than the energies' moved an energy of adsorption by up to 0.008 eV (0.5%), a wider cell (where the site was the same) by 0.005 eV (0.3%), and more held layers by 0.01 eV (0.7%), where the percentages are of those energies' mean size. The clean slab has no moment in rev-vdW-DF2, but r²SCAN+rVV10 has a magnetic state that is 20 meV an atom lower, which isn't used.", "method": "Plane-wave PAW DFT in our DFT code. rev-vdW-DF2 made the structures and vibrations, from starts that learned potentials proposed, and r²SCAN+rVV10, optB88-vdW and RPBE are single points on those structures. optB88-vdW is close kin to rev-vdW-DF2, so their agreement shows little. RPBE has no dispersion, so it binds large fragments too weakly, to the slab and to each other. A star marks what is adsorbed. Energies are electronic, with no zero-point energy unless they say so. PET-MAD ran with D3 dispersion. The slab is Co48Si48, with its lowest 48 atoms held, in a cell of 1.17 nm² by 22.5 Å, with a dipole correction. Its k-mesh is 2×2 shifted for structures and 3×3 for energies, which are extrapolated from a Gaussian smearing of 0.2 eV. Each energy had a search for lower electronic states. rev-vdW-DF2's also tested for a magnet, and the other methods have spin only where it found one. In a bond or a structure the slab's atoms are marked (s) and the layer's (l), and z is from the slab's highest atom under the layer alone. Atoms count as bonded within 1.22 times the sum of their covalent radii plus 0.1 Å, and hollows of different stacking aren't told apart. Wavenumbers are with the slab held still, so by the reduced mass the stretch of a bond to one of its atoms is too low, by up to about half where that atom is much the lighter. The layer is held still too, so the stretch of a heavy atom's bond to one of its light atoms can be several times too low. The layer's copies are spectators, and whatever the equation names is added to them. Every structure has that same count, which stay whole on the slab but are arranged anew, and its energy is taken against the layer alone, as its own search arranged it, which needn't be the lowest way. What is added can squeeze the spectators into the rest of a small cell, which can cost more than on a wide face at this coverage. Only a metal atom that is added, bare or in a complex, may bond to spectators, and not if one of its ligands is their like. Any other bond to one counts as another species, and so as another step. Whether such a layer would form, or last at a process's temperature, isn't tested here.", "the_layer_alone_in_rev-vdW-DF2": {"copies_by_their_bonds": {"C to 1 Co": 4}}, "known_errors": ["Against 9 binding energies of H, O and small molecules on Ru, Rh and Ir, derived from measurements, the mean absolute error was 0.33 eV (29% of the mean size) in rev-vdW-DF2, 0.49 (43%) in r²SCAN+rVV10, 0.33 (29%) in optB88-vdW and 0.29 (25%) in RPBE. In rev-vdW-DF2, all of them were too strong. RPBE's error is mostly that of NH₃ and two alkanes, which it binds too weakly or not at all. In rev-vdW-DF2, 7 differences between them of over 0.2 eV (0.61 on average) were 25% off, and 100% had the right sign. So rev-vdW-DF2 missed our pass mark (0.2 eV and 25%, with differences under 50% off and 85% right in sign). Trends between faces are barely tested. No measured case had a halogen, a precursor or a large ligand, or was on Mo or a compound.", "That check is of clean faces. Among spectators only two values were checked, water's binding among O on Ru and CO's barrier to burning among O on Rh (with 0.44 of a layer, against the measured 0.5), and the mean absolute error was 0.18 eV (20% of the mean size) in rev-vdW-DF2, 0.33 (37%) in r²SCAN+rVV10, 0.18 (21%) in optB88-vdW and 0.27 (30%) in RPBE. These are too few for a pass.", "A lower arrangement may exist. A fragment that is no step's reactant has seldom had such a start.", "Of 161 random states and tops on covered faces, a search twice as long from another seed found one lower by over 0.1 eV for 29 (18%), by 1.12 eV at most, and only a higher one for 25. It found one for 1 of the 2 that had none.", "In 14 random cases with no spin in the narrower cells, VASP's r²SCAN+rVV10 gave the saddles' heights over their two ends within 0.008 eV of this program's on average (1.0% of their mean size), and 0.04 eV at worst."], "search": "The learned potential PET-MAD relaxed 68 starts, and then 32 changes to the lowest. Some were set aside, as it bonded to a spectator (4 starts); it broke up (1 start). Another learned potential relaxed the lowest again. DFT relaxed 5 of the proposed structures.", "reaction": "SiH4(g) → SiH3* + 0.5 H2(g)", "its_energy_eV": {"covered": {"rev-vdW-DF2": -1.31, "r²SCAN+rVV10": -1.55, "optB88-vdW": -1.15, "RPBE": -0.71, "range": "0.84 eV, 71% of their mean size (0.40 eV without RPBE)", "signs": "agree"}, "clean": {"rev-vdW-DF2": -1.21, "r²SCAN+rVV10": -1.45, "optB88-vdW": -1.03, "RPBE": -0.65}}, "rise_from_the_clean_face_eV": {"rev-vdW-DF2": -0.11, "r²SCAN+rVV10": -0.1, "optB88-vdW": -0.12, "RPBE": -0.05, "range": "0.07 eV, of values near zero (0.02 eV without RPBE)", "signs": "agree"}, "in_rev-vdW-DF2": {"bonded": "Si to 2 Co and 2 Si; H to 1 Co", "bonded_on_the_clean_face": "Si to 2 Co and 2 Si; H to 1 Co", "bonds_to_the_slab_Å": {"Si1–Co(s)": [2.29, 2.37], "Si1–Si(s)": [2.69, 2.92], "H4–Co(s)": [1.58]}, "own_bonds_Å": {"Si1–H2": 1.5, "Si1–H3": 1.5, "Si1–H4": 1.73}, "bader_charge_e": 0.09, "bader_charges_e": {"Si1": 1.79, "H2": -0.63, "H3": -0.64, "H4": -0.43}, "work_function_eV": {"the_layer_alone": 5.53, "with_it": 5.46}, "wavenumbers_cm-1": "148 182 304 412 509 594 626 943 1002 1634 2092 2109", "to_the_nearest_spectators_Å": ["H2–C(l) 2.68", "H4–C(l) 4.39", "H4–C(l) 4.41"], "structure_Å": "Si1 0.00 0.00 1.43; H2 0.51 1.18 2.20; H3 0.15 -1.16 2.37; H4 -1.69 0.36 1.54; Co(s) 0.76 -0.30 -0.79; Si(s) -0.30 1.92 -0.75; Si(s) -0.85 -1.98 -0.18; Co(s) -1.75 0.24 -0.04; C(l) 1.51 3.61 1.71; C(l) -4.77 3.48 1.74; C(l) -4.77 -2.78 1.75"}, "run_times": ["a search for a fragment's layers with the learned potential PET-MAD (132 atoms): 5,881 s on 16 vCPUs (AMD EPYC).", "anneals by molecular dynamics, and relaxations with a learned potential, and not DFT (104 atoms): 109 s on one shared H100.", "relaxations with a learned potential, and not DFT, 2 runs (104 to 108 atoms): 1 to 2 s each on one shared H100.", "rev-vdW-DF2 relaxation of a slab in our DFT code, 9 runs (104 to 108 atoms): 80 to 282 s each on 16 vCPUs (AMD EPYC, Intel Xeon).", "rev-vdW-DF2 single point on a slab in our DFT code, with a search for lower electronic states, 5 runs (104 to 108 atoms): 27 to 1,354 s each on 16 vCPUs (AMD EPYC, Intel Xeon).", "a search for a fragment's poses with the learned potential PET-MAD (100 atoms): 205 s on 16 vCPUs (AMD EPYC).", "a search for a fragment's poses among spectators with the learned potential PET-MAD (108 atoms): 445 s on 16 vCPUs (Intel Xeon).", "r²SCAN+rVV10 single point on a slab in our DFT code, with a search for lower electronic states, 2 runs (104 to 108 atoms): 168 to 214 s each on 16 vCPUs (AMD EPYC).", "optB88-vdW single point on a slab in our DFT code, with a search for lower electronic states, 2 runs (104 to 108 atoms): 68 to 94 s each on 16 vCPUs (AMD EPYC, Intel Xeon).", "RPBE single point on a slab in our DFT code, with a search for lower electronic states, 2 runs (104 to 108 atoms): 46 to 64 s each on 16 vCPUs (AMD EPYC, Intel Xeon).", "rev-vdW-DF2 force constants of an adsorbate by finite differences in our DFT code (108 atoms): 409 s on 16 vCPUs (Intel Xeon)."]}